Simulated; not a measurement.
{"formula": "MgSiO3", "space_group": "Pbca", "property": "point defect", "of": {"defect": "P on Si's site", "site": ["Si", "8c", 0.0497, 0.7284, 0.6582]}, "method": {"name": "r²SCAN supercell at one k-point, searched from several starting structures in PBEsol, corrected for its size, and set against HSE06's band edges", "program": "VASP 6.6.1, with our DFT code for the band edges and the permittivity, and pydefect 0.10.1 for the correction", "known_error": "Twenty donors' levels were 0.15 eV from measured ones on average, but the seven deeper than 0.1 eV were 0.4 off and the worst 1.4; formation energies were 0.5 eV off for Schottky and Frenkel pairs, nearly all in halides, and a like calculation of neutral oxygen vacancies was 0.8 eV off."}, "notes": ["Charges from +1 to −1 were calculated, in a supercell of 160 atoms whose images lie 10.2 Å apart. There, at one mean-value k-point, away from Γ, VASP relaxed eleven defect structures with PBEsol, and then, with r²SCAN, the best at each charge that the defect held. A relaxation stops, often at its first step in the second functional, once it is predicted to gain under 4 meV more in the first or 8 meV in the second, and that gain is counted. One that runs out of steps may have up to 50 meV left. The size correction (after Kumagai and Oba) uses a static permittivity of 6.5 to 7.3 by axis. Of two sites it is on the one that is lowest at a charge of +1, by 0.30 eV in PBEsol. Its other charges were started only there, and on another site its levels may differ.", "The remaining notes are on the crystal's structure and ground state.", "The gap in r²SCAN is typically 20 to 30% too narrow, by our tests."], "caution": "Some of these results are doubtful; see the notes after them.", "structure": {"cell": {"a": 5.174, "b": 18.238, "c": 8.811}, "sites": [["Mg", "8c", 0.1359, 0.1241, 0.1543], ["Mg", "8c", 0.143, 0.1232, 0.5128], ["Si", "8c", 0.0497, 0.7284, 0.6582], ["Si", "8c", 0.2004, 0.0265, 0.8373], ["O", "8c", 0.0327, 0.6833, 0.1596], ["O", "8c", 0.0412, 0.6889, 0.4973], ["O", "8c", 0.1062, 0.5525, 0.6939], ["O", "8c", 0.1674, 0.1969, 0.7213], ["O", "8c", 0.1882, 0.5674, 0.9827], ["O", "8c", 0.1987, 0.5623, 0.3402]], "relaxed_in": "r²SCAN", "starting_structure": "a measured one from the Crystallography Open Database"}, "values": {"host_band_gap_eV": 6.76, "stable_charges": [1, 0, -1], "transition_levels": [{"charges": "+1/0", "above_valence_band_eV": 5.15, "below_conduction_band_eV": 1.62, "kind": "electron localised at the defect"}, {"charges": "0/-1", "above_valence_band_eV": null, "below_conduction_band_eV": null}], "formation_energy_with_fermi_level_at_valence_band_top_eV": {"+1": -3.16, "0": 1.98, "-1": 7.77}, "formation_energy_with_fermi_level_in_mid_gap_eV": 0.22, "growth_for_these_energies": {"favours_the_defect": "most", "chemical_potentials_from_elements_at_0_K_eV": {"P": 0.0, "Si": -1.75}, "in_equilibrium_with": ["elemental P", "solid SiO₂ from the Materials Project", "solid Mg₃(PO₄)₂ from the Materials Project"]}, "unpaired_electrons": {"+1": 0, "0": 1, "-1": 0}, "capture_of_a_carrier": {"charge_before": 0, "captures": "hole", "zero_phonon_line_eV": 5.15, "relaxation_energy_eV": 3.36, "mean_phonon_energy_meV": 62, "huang_rhys_factor": 54.3, "classical_barrier_to_nonradiative_capture_eV": 0.24, "emission_peak_if_radiative_eV": 1.78, "emission_width_at_300_K_eV": 1.18}}, "ground_state": {"method": "r²SCAN", "program": "our DFT code", "energy_above_hull_meV_per_atom": 0, "magnetic_order": "none"}, "notes_on_the_results": {"notes": ["Aligned by the mean electrostatic potential, HSE06's valence-band top lies 0.87 eV below r²SCAN's, and its conduction-band bottom 0.22 eV above r²SCAN's, whose gap is 5.67 eV with the supercell's settings. Unless it is said below, a deep level stays put while those edges move, so its depth changes by that edge's shift.", "At the level (+1/0) the electron is localised on and around one P (one with 4 O neighbours). Its energy is taken from the orbital that it fills, in the distorted cell with that orbital empty, since r²SCAN would spread it out, and moves with the conduction-band bottom from r²SCAN to HSE06. The level (0/−1) isn't settled, since if the localised electron comes out too deep, it comes out too near the conduction band. The crossing (+1/−1) doesn't depend on that, and lies 5.47 eV above the valence-band top.", "At a charge of +1, it has 4 O at 1.51 to 1.58 Å, where Si had 4 O at 1.59 to 1.67 Å. At a charge of −1, it has 3 O at 1.55 to 1.71 Å, where Si had 4 O at 1.59 to 1.67 Å (of which 1 O is now 2.94 Å away), and lies 1.0 Å off the site. At a charge of 0 the defect has the localised electron. 36% of its orbital is on one P, with 53% in all on three O nearby. The P's 4 bonds to O, of 1.51 to 1.58 Å, lengthen by between 0.03 and 0.45 Å.", "At a charge of 0 the defect can capture a hole from the valence-band top, which frees 5.15 eV. The atoms then move, by 3.6 amu^½ Å in mass-weighted distance, and give 3.36 eV to phonons, so the emission peaks at 1.78 eV. Of that relaxation, 0.30 eV is the correction for the cell's size, mostly for the ions' polarisation beyond it. The motion and its forces are only those within the cell. By the forces that set off that motion, the phonons' mean energy is 62 meV, and so the Huang–Rhys factor is 54. That makes the band 1.08 eV wide at half its height in the cold, and 1.18 eV at 300 K. The two states' parabolas cross 0.24 eV up, which is the classical barrier to capture without light. Any error in HSE06's gap passes into these energies. Stiff modes rule the phonons' mean energy, so the Huang–Rhys factor is a lower bound. The hole is taken from its band's edge, though by this method it first traps itself in this crystal, by 1.08 eV, which would lower the zero-phonon line by as much. In our tests in GaN, this method's emission peaks were 0.15 to 0.9 eV too low.", "By this method an electron also traps itself in the perfect crystal, by 0.42 eV, so no more than the rest of its depth binds it to the defect.", "These numbers aren't settled, and are only for information. Counted from the valence-band top, the runs put the level (0/−1) at 5.79 eV.", "O₂ is taken as no richer than at 1000 K and 1 bar, and all else is at 0 K. With the Fermi level less than 3.16 eV above the valence-band top its energy is below zero, so it would form until it had pushed the Fermi level back.", "The charge 0 may not be stable, since its electron moves with a band edge that may lie far beyond HSE06's. Only the nearest neighbours are listed, so longer bonds may be left out. HSE06 often makes so wide a gap too narrow, by a few tenths of an eV or, in the widest, by over 2 eV, so levels may lie further from one edge or both than is given, and one just inside the true gap may be missed. The edges' error also passes into the formation energies of charged states, and of those with a shallow or localised carrier.", "Another form of this crystal is 1 meV per atom lower, so this one may be unstable to a distortion that this supercell can't hold."]}, "run_times": {"this_property": ["Our DFT code, r²SCAN single point (80 atoms, 12 k-points): 13 s on 16 vCPUs (AMD EPYC).", "Our DFT code, HSE06 single point (80 atoms, 8 k-points): 2.8 min on 32 vCPUs (AMD EPYC).", "Our DFT code, r²SCAN single point with band energies (80 atoms, 24 k-points, bands at 4 k-points): 19 s on 16 vCPUs (AMD EPYC).", "Our DFT code, r²SCAN DFPT Γ-point phonons, permittivity and Born charges with their ground state (80 atoms, 12 k-points, further k-points of its own for the field's response): 6.1 min on 16 vCPUs (AMD EPYC).", "pydefect, finite-size charge corrections, 14 runs: 2 to 5 s each on 4 vCPUs, summing to 40 s.", "Its runs, timed or not, include those on the perfect crystal, and any on an element, but not those behind its hull of competing phases."]}}